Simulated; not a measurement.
{"series": "Core levels after a step on several surfaces: MoOCl₄ binds at X–H and loses Cl as HCl", "what_changes": "the surface", "about": "These values are gathered from the members' own records, and the series may have further members that aren't given here. A pair of members is compared in the methods that have both. The methods disagree on it if two put it in opposite orders, each by more than any stated margin, and it's otherwise too close to tell if one is within that margin. Signs are counted likewise. A percentage is null where the mean size is within the margin. Agreement between methods doesn't show that they're right.", "quantities": [{"quantity": "Mo 3d5/2 binding energy from the clean face's vacuum level, in eV", "methods_and_checks": ["Plane-wave PAW DFT in VASP 6.6.1, as the difference of total energies with and without a core hole, corrected on a surface for the hole's periodic images. Each functional takes the same structure, which r²SCAN+rVV10 in our DFT code relaxed, mostly from a learned potential's proposal. Each element's binding energies are tied to one measured line, so the functionals' agreement on their size shows little, and it's their changes between members that test them. The runs have a frozen core, and on our test molecules r²SCAN's 2p shifts of Al, Si, P and S were on average 6 to 7% larger than all-electron PySCF's, by up to 0.6 eV, and some metals' were off by as large a share or more. A small shift whose initial- and final-state parts nearly cancel can be off by a larger one. A member with unlike atoms of an element gives the sort that its note names. Unless the quantity names an element, that atom can be of another element from one member to the next, as the one that binds comes first. Outside metals each face has its own zero, its vacuum level, so a change of binding energy between faces includes that of their potentials, and spectra wouldn't show it as it stands. Members can differ in their site and coverage, and their own records have the known errors."], "members": [{"member": "hydroxylated monoclinic HfO₂(-111), with 2.3 terminal OH and 2.3 bridging OH per nm²", "note": "3d5/2 of Mo in Cl3MoO, bonded to O and 3 Cl, and to 2 O of the surface; its own record has a doubt; its sort is unchecked against measurements. Its energy was slow to settle, probably as electrons drifted into a level that the hole pulls down, so every functional's value may include some or all of that transfer.", "r²SCAN": 237.51, "HSE06": 238.29, "PBEsol": 236.97}, {"member": "hydroxylated α-Al₂O₃(0001), with 15.3 bridging OH per nm²", "note": "3d5/2 of Mo in Cl3MoO, bonded to O and 3 Cl, and to 3 O of the surface; its own record has a doubt; its sort is unchecked against measurements. Its energy was slow to settle, probably as electrons drifted into a level that the hole pulls down, so every functional's value may include some or all of that transfer. Its values, but for PBEsol's, are from a second start, which stops sooner, with less transfer of electrons, and where a transfer is real the first may be the better.", "r²SCAN": 236.65, "HSE06": 237.39, "PBEsol": 236.1}, {"member": "α-cristobalite SiO₂(101) with 4.9 single silanols per nm²", "note": "3d5/2 of Mo in Cl3MoO, bonded to O and 3 Cl, and to O of the surface; its own record has a doubt; its sort is unchecked against measurements. Its energy was slow to settle, probably as electrons drifted into a level that the hole pulls down, so every functional's value may include some or all of that transfer. Its values, but for PBEsol's, are from a second start, which stops sooner, with less transfer of electrons, and where a transfer is real the first may be the better.", "HSE06": 240.36, "PBEsol": 238.95}]}, {"quantity": "Cl 2p3/2 binding energy from the clean face's vacuum level, in eV", "methods_and_checks": ["Plane-wave PAW DFT in VASP 6.6.1, as the difference of total energies with and without a core hole, corrected on a surface for the hole's periodic images. Each functional takes the same structure, which r²SCAN+rVV10 in our DFT code relaxed, mostly from a learned potential's proposal. Each element's binding energies are tied to one measured line, so the functionals' agreement on their size shows little, and it's their changes between members that test them. The runs have a frozen core, and on our test molecules r²SCAN's 2p shifts of Al, Si, P and S were on average 6 to 7% larger than all-electron PySCF's, by up to 0.6 eV, and some metals' were off by as large a share or more. A small shift whose initial- and final-state parts nearly cancel can be off by a larger one. A member with unlike atoms of an element gives the sort that its note names. Unless the quantity names an element, that atom can be of another element from one member to the next, as the one that binds comes first. Outside metals each face has its own zero, its vacuum level, so a change of binding energy between faces includes that of their potentials, and spectra wouldn't show it as it stands. Members can differ in their site and coverage, and their own records have the known errors."], "members": [{"member": "hydroxylated monoclinic HfO₂(-111), with 2.3 terminal OH and 2.3 bridging OH per nm²", "note": "2p3/2 of Cl in Cl3MoO, bonded to Mo, and to Hf of the surface; the mean of 1 at 203.53 and 2 at 203.98 in r²SCAN; its own record has a doubt; its sort is unchecked against measurements", "r²SCAN": 203.83, "HSE06": 203.88, "PBEsol": 203.85}, {"member": "hydroxylated α-Al₂O₃(0001), with 15.3 bridging OH per nm²", "note": "2p3/2 of Cl in Cl3MoO, bonded to Mo; its sort is unchecked against measurements", "r²SCAN": 202.06, "HSE06": 202.1, "PBEsol": 202.13}, {"member": "α-cristobalite SiO₂(101) with 4.9 single silanols per nm²", "note": "2p3/2 of Cl in Cl3MoO, bonded to Mo; its own record has a doubt; its sort is unchecked against measurements. Its energy was slow to settle, probably as electrons drifted into a level that the hole pulls down, so every functional's value may include some or all of that transfer.", "HSE06": 205.37, "PBEsol": 205.24}]}, {"quantity": "O 1s binding energy from the clean face's vacuum level, in eV", "methods_and_checks": ["Plane-wave PAW DFT in VASP 6.6.1, as the difference of total energies with and without a core hole, corrected on a surface for the hole's periodic images. Each functional takes the same structure, which r²SCAN+rVV10 in our DFT code relaxed, mostly from a learned potential's proposal. Each element's binding energies are tied to one measured line, so the functionals' agreement on their size shows little, and it's their changes between members that test them. The runs have a frozen core, and on our test molecules r²SCAN's 2p shifts of Al, Si, P and S were on average 6 to 7% larger than all-electron PySCF's, by up to 0.6 eV, and some metals' were off by as large a share or more. A small shift whose initial- and final-state parts nearly cancel can be off by a larger one. A member with unlike atoms of an element gives the sort that its note names. Unless the quantity names an element, that atom can be of another element from one member to the next, as the one that binds comes first. Outside metals each face has its own zero, its vacuum level, so a change of binding energy between faces includes that of their potentials, and spectra wouldn't show it as it stands. Members can differ in their site and coverage, and their own records have the known errors."], "members": [{"member": "hydroxylated monoclinic HfO₂(-111), with 2.3 terminal OH and 2.3 bridging OH per nm²", "note": "1s of O in Cl3MoO, bonded to Mo; its own record has a doubt; its sort is unchecked against measurements. Its energy was slow to settle, probably as electrons drifted into a level that the hole pulls down, so every functional's value may include some or all of that transfer.", "HSE06": 536.24, "PBEsol": 536.13}, {"member": "hydroxylated α-Al₂O₃(0001), with 15.3 bridging OH per nm²", "note": "1s of O in Cl3MoO, bonded to Mo; its own record has a doubt; its sort is unchecked against measurements. Its energy was slow to settle, probably as electrons drifted into a level that the hole pulls down, so every functional's value may include some or all of that transfer.", "HSE06": 535.18, "PBEsol": 535.1}, {"member": "α-cristobalite SiO₂(101) with 4.9 single silanols per nm²", "note": "1s of O in Cl3MoO, bonded to Mo; its own record has a doubt; its sort is unchecked against measurements. Its energy was slow to settle, probably as electrons drifted into a level that the hole pulls down, so every functional's value may include some or all of that transfer.", "HSE06": 538.63, "PBEsol": 538.39}]}, {"quantity": "shift from the substrate's own line, of a surface atom that the species has changed, in eV", "methods_and_checks": ["Plane-wave PAW DFT in VASP 6.6.1, as the difference of total energies with and without a core hole, corrected on a surface for the hole's periodic images. Each functional takes the same structure, which r²SCAN+rVV10 in our DFT code relaxed, mostly from a learned potential's proposal. Each element's binding energies are tied to one measured line, so the functionals' agreement on their size shows little, and it's their changes between members that test them. The runs have a frozen core, and on our test molecules r²SCAN's 2p shifts of Al, Si, P and S were on average 6 to 7% larger than all-electron PySCF's, by up to 0.6 eV, and some metals' were off by as large a share or more. A small shift whose initial- and final-state parts nearly cancel can be off by a larger one. A member with unlike atoms of an element gives the sort that its note names. Unless the quantity names an element, that atom can be of another element from one member to the next, as the one that binds comes first. Outside metals each face has its own zero, its vacuum level, so a change of binding energy between faces includes that of their potentials, and spectra wouldn't show it as it stands. Members can differ in their site and coverage, and their own records have the known errors."], "members": [{"member": "hydroxylated monoclinic HfO₂(-111), with 2.3 terminal OH and 2.3 bridging OH per nm²", "note": "4f7/2 of surface Hf bonded to 6 O, and to Cl of the species; its own record has a doubt; its sort is unchecked against measurements", "r²SCAN": 0.23, "HSE06": 0.26, "PBEsol": 0.2}, {"member": "hydroxylated α-Al₂O₃(0001), with 15.3 bridging OH per nm²", "note": "1s of surface O bonded to 2 Al, and to Mo of the species; its sort is unchecked against measurements", "r²SCAN": 0.46, "HSE06": 0.51, "PBEsol": 0.45}, {"member": "α-cristobalite SiO₂(101) with 4.9 single silanols per nm²", "note": "1s of surface O bonded to Si, and to Mo of the species; its sort is unchecked against measurements", "r²SCAN": 0.12, "HSE06": 0.17, "PBEsol": 0.15}], "agreement": {"margin": 0.1, "all methods": {"on_each_member's_sign": {"agree": 3, "disagree": 0}, "on_each_pair's_order": {"agree": 2, "disagree": 0, "too_close_to_tell": 1}}, "HSE06 against r²SCAN": {"on_each_member's_sign": {"agree": 3, "disagree": 0}, "on_each_pair's_order": {"agree": 2, "disagree": 0, "too_close_to_tell": 1}, "mean_difference": 0.0433, "mean_absolute_difference_as_percent_of_the_mean_size": 16.0, "mean_absolute_difference_in_changes_between_members_as_percent_of_their_mean_size": 5.9}, "PBEsol against r²SCAN": {"on_each_member's_sign": {"agree": 3, "disagree": 0}, "on_each_pair's_order": {"agree": 2, "disagree": 0, "too_close_to_tell": 1}, "mean_difference": -0.00333, "mean_absolute_difference_as_percent_of_the_mean_size": 8.6, "mean_absolute_difference_in_changes_between_members_as_percent_of_their_mean_size": 17.6}}}]}